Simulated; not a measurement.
{"formula": "CeVI6", "space_group": "P-31m", "property": "effective masses", "method": {"name": "r²SCAN+U+rVV10 without spin–orbit coupling or phonons, as the bare bands' conductivity masses, averaged over each edge's carriers at 300 K", "program": "The DFT code and BoltzTraP2 26.3.1"}, "notes": ["A carrier's mass is the harmonic mean over directions.", "The distance to the next band is the least at one k-point, among the states within 0.1 eV of the edge.", "A density-of-states mass is that of one band with both spins which would hold as many carriers.", "Spin–orbit coupling on its heavy atoms can change the masses markedly.", "The moments are held in their order, which a real crystal may have lost at 300 K. Another order, even of nearly the same energy, can halve or double a heavy mass.", "Values are capped at 50 mₑ. A heavier mass is only rough, and the interpolation's noise can make it far too light.", "These masses can depend strongly on the U, and with the same U two codes differed by a quarter in one of our tests. Real carriers in such a crystal may hop as small polarons, which are left out.", "Coordinates of k are in the reciprocal axes of the conventional cell.", "The remaining notes are on the crystal's structure and ground state.", "r²SCAN leaves the 4f electron of trivalent Ce at the Fermi level, which can make an insulator a metal. A partly filled 4f shell has several states in r²SCAN, and a calculation can end in one that is up to 0.1 eV per atom above the lowest.", "Beside the open 4f shell of trivalent Ce, Eu or Yb, the gap in r²SCAN+U+rVV10 usually opens at the 4f levels, and was 4 to 8 times too narrow in our tests on five oxides.", "r²SCAN+U+rVV10 can choose the wrong magnetic order, or give one to a crystal that really has none."], "caution": "Some of these results are doubtful; see the notes after them.", "structure": {"cell": {"a": 7.248, "c": 7.088}, "sites": [["Ce", "1a", 0, 0, 0], ["V", "1b", 0, 0, 0.5], ["I", "6k", 0.3234, 0, 0.2691]], "relaxed_in": "r²SCAN+U+rVV10 (U = 1 eV on V)", "starting_structure": "a calculated one from the Alexandria database"}, "values": {"electron_mass_mₑ": 7.3, "electron_masses_by_direction_mₑ": {"in the ab plane": "over 50", "along c": 2.6}, "electron_density_of_states_mass_mₑ": 6.8, "effective_density_of_conduction_states_at_300_K_per_cm3": 4.5e+20, "conduction_bottom_at": "near k = (0.33, 0.33, 0.02)", "distance_to_the_next_conduction_band_of_its_spin_eV": 0.17, "distance_to_the_conduction_bottom_of_the_other_spin_eV": 0.4, "hole_mass_mₑ": 5.0, "hole_masses_by_direction_mₑ": {"in the ab plane": 4.7, "along c": 5.6}, "hole_density_of_states_mass_mₑ": 4.5, "effective_density_of_valence_states_at_300_K_per_cm3": 2.4e+20, "valence_top_at": "L", "distance_to_the_next_valence_band_of_its_spin_eV": 0.01, "distance_to_the_valence_top_of_the_other_spin_eV": 0.18}, "ground_state": {"method": "r²SCAN+U+rVV10", "program": "dft", "energy_above_hull_meV_per_atom": 53, "magnetic_order": "ferromagnetic"}, "notes_on_the_results": {"notes": ["Electrons, whose edge lies at a point near k = (0.33, 0.33, 0.02): 96 mₑ in the ab plane and 2.58 along c, with a harmonic mean of 7.34. Their density-of-states mass, that of one band with both spins which would hold as many carriers as all their valleys do, is 6.80 mₑ. At the edge's own wavevector, the next band of its spin lies 0.29 eV higher. Among the states within 0.1 eV of the edge, that vertical distance falls to about 0.17 eV. The other spin's edge lies about 0.40 eV higher.", "HSE06 puts the valence top at Γ, so the holes' masses may differ from these.", "The real crystal may be a metal, without these band edges.", "The conduction band may be cerium's 4f, which r²SCAN misplaces.", "The remaining notes are on the crystal's structure and ground state.", "The crystal's relaxation began in space group C2/m with 8 atoms in the primitive cell, and ended within 0.03 Å of the higher symmetry of space group P-31m."], "on_the_method": {"known_error": "We have no test on magnets or on bands as narrow as its electrons' and holes', whose masses depend strongly on the functional and the U, and whose real carriers often hop as small polarons."}}, "run_times": {"this_property": ["r²SCAN+U+rVV10 single point with band energies, 6 runs (8 atoms, 128 k-points, spin-polarised): from 51 s (bands at 115 k-points) to 2.6 min (bands at 320 k-points) on 16 vCPUs, summing to 10 min.", "BoltzTraP2, band interpolation and Boltzmann transport (8 atoms, 14 bands, 425 irreducible k-points): 8 s on 4 vCPUs (Intel Xeon).", "Together these used 2.8 vCPU-hours."]}}